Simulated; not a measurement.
{"formula": "Zr3Bi2Sb", "space_group": "Cmcm", "property": "Mössbauer parameters", "of": {"nucleus": "121Sb"}, "method": {"name": "r²SCAN+rVV10", "program": "dft", "known_error": "In our tests its isomer shifts missed 16 measured ones by 0.5 mm/s on average, and its quadrupole couplings missed 83 measured ones of various elements, three of them Sb's, by 10% in the median."}, "notes": ["The parameters are for atoms at rest. Velocities are for the γ ray of 37.13 keV. The coupling is eQVzz, for the ground level's tabulated quadrupole moment Q of −543 mb (Stone, IAEA, INDC(NDS)-0833, 2021).", "The isomer shift is against InSb, from the density at the nucleus by a straight line that is fitted to the measured shifts of 16 sites. In our tests that line put InSb itself at +0.47 mm/s, and not at zero. How well it ranks similar crystals hasn't been tested.", "Spin–orbit coupling is left out, which can move the gradients at and beside Bi and Sb. In our tests it moved some heavy elements' by next to nothing, and Bi's in Bi₂Se₃ by over half."], "structure": {"cell": {"a": 3.812, "b": 10.695, "c": 14.404}, "sites": [["Zr", "4c", 0, 0.1168, 0.25], ["Zr", "8f", 0, 0.4273, 0.1117], ["Bi", "8f", 0, 0.1419, 0.0498], ["Sb", "4c", 0, 0.8294, 0.25]], "relaxed_in": "r²SCAN+rVV10", "starting_structure": "a calculated one, made by putting other elements into a structure from the Materials Project or the Crystallography Open Database and relaxing it with the learned potential PET-OMat"}, "values": {"sites": {"Sb": {"isomer_shift_mm_per_s": 1.69, "quadrupole_coupling_mm_per_s": 0.68, "Vzz_1e21_V_per_m2": -1.54, "asymmetry": 0.6, "Vzz_axis": "along a"}}}, "ground_state": {"method": "r²SCAN+rVV10", "program": "dft", "energy_above_hull_meV_per_atom": 0, "magnetic_order": "none"}, "notes_on_the_results": {"notes": ["By Löwdin's projections, Sb's valence shell holds 1.52 s and 3.76 p electrons, of which the p orbital along the axis of Vzz holds 1.24 electrons, and the two across it 1.26 each on average. These counts move charge from anions to cations, so they compare only between sites with like neighbours, and to about 0.03 electron. In our tests an imbalance of under 0.2 electron followed the gradient poorly. In a few test crystals an s electron was worth about −19 mm/s of shift, and a p electron +1."]}, "run_times": {"this_property": ["r²SCAN+rVV10 single point with electric field gradients, 2 runs (12 atoms): 13 s (300 k-points) and 19 s (648 k-points) on 16 vCPUs (AMD EPYC).", "r²SCAN+rVV10 single point (12 atoms, 300 k-points): 22 s on 16 vCPUs (Intel Xeon).", "Together these used 14 vCPU-minutes."]}}